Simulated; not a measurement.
{"series": "Knocking Al, kicked with one shared ligand, off a rearranged form of amorphous Al₂O₃ with OH, along the normal, after a modification (4 in the cell, or 3.6 per nm²)", "what_changes": "the modifier, and with it the site", "about": "These values are gathered from the members' own records, and the series may have further members that aren't given here. A pair of members is compared in the methods that have both. The methods disagree on it if two put it in opposite orders, each by more than any stated margin, and it's otherwise too close to tell if one is within that margin. Signs are counted likewise. A percentage is null where the mean size is within the margin. Agreement between methods doesn't show that they're right.", "quantities": [{"quantity": "the least kick that takes it off, in eV", "methods_and_checks": ["Molecular dynamics in r²SCAN in VASP, on few k-points, with each threshold found to within 3%. Where surfaces are compared, each has one site, chosen for its few bonds to the host, and beside a foreign atom if any is. It needn't be the easiest site. A group's atoms all get the same velocity, and the threshold for a recoil of just one of them could be quite different. A sample was searched again in other functionals. Three thresholds in r²SCAN were checked against electron-beam damage. A threshold's largest part is the energy to free an atom, which was checked by 24 elements' cohesive energies, without zero-point or spin–orbit terms. In r²SCAN those are a mean of 0.36 eV (6%) off, and the differences between elements 0.51 eV (25%), of which 94% have the right sign. The three thresholds meet the marks that were set beforehand, and those differences miss theirs, of 20%. Neither check has a surface of this sort, so it's unchecked."], "members": [{"member": "OH replaced by F: AlF from atom 68, with 5 bonds to Al and O", "note": "Its own record lists doubts.", "r²SCAN": 28.1}, {"member": "added HF: AlF from atom 85, with 6 bonds to Al and O", "note": "AlF(OH) leaves.", "r²SCAN": 24.3}]}, {"quantity": "the frozen removal energy, in eV", "methods_and_checks": ["In VASP, on few k-points. The energy to take the kicked atoms far away with every atom frozen, theirs and the slab's, as single points on the r²SCAN structure. The slab and the free atoms are each neutral, and each the lowest that a few starting spins led to. The other methods start from r²SCAN's electronic states, and only rVV10 has long-range dispersion. Nothing relaxes, so it's more than a desorption energy. It can't be measured."], "members": [{"member": "OH replaced by F: AlF from atom 68, with 5 bonds to Al and O", "note": "Its own record lists doubts.", "r²SCAN": 13.76, "r²SCAN+rVV10": 14.0, "PBEsol": 13.04, "RPBE": 11.3, "HSE06": 13.73}, {"member": "added HF: AlF from atom 85, with 6 bonds to Al and O", "r²SCAN": 14.04, "r²SCAN+rVV10": 14.3, "PBEsol": 13.32, "RPBE": 11.6, "HSE06": 14.02}], "agreement": {"margin": 0.1, "all methods": {"on_each_member's_sign": {"agree": 2, "disagree": 0}, "on_each_pair's_order": {"agree": 1, "disagree": 0}}, "r²SCAN+rVV10 against r²SCAN": {"on_each_member's_sign": {"agree": 2, "disagree": 0}, "on_each_pair's_order": {"agree": 1, "disagree": 0}, "mean_difference": 0.25, "mean_absolute_difference_as_percent_of_the_mean_size": 1.8, "mean_absolute_difference_in_changes_between_members_as_percent_of_their_mean_size": 7.1}, "PBEsol against r²SCAN": {"on_each_member's_sign": {"agree": 2, "disagree": 0}, "on_each_pair's_order": {"agree": 1, "disagree": 0}, "mean_difference": -0.72, "mean_absolute_difference_as_percent_of_the_mean_size": 5.2, "mean_absolute_difference_in_changes_between_members_as_percent_of_their_mean_size": 0.0}, "RPBE against r²SCAN": {"on_each_member's_sign": {"agree": 2, "disagree": 0}, "on_each_pair's_order": {"agree": 1, "disagree": 0}, "mean_difference": -2.45, "mean_absolute_difference_as_percent_of_the_mean_size": 17.6, "mean_absolute_difference_in_changes_between_members_as_percent_of_their_mean_size": 7.1}, "HSE06 against r²SCAN": {"on_each_member's_sign": {"agree": 2, "disagree": 0}, "on_each_pair's_order": {"agree": 1, "disagree": 0}, "mean_difference": -0.025, "mean_absolute_difference_as_percent_of_the_mean_size": 0.2, "mean_absolute_difference_in_changes_between_members_as_percent_of_their_mean_size": 3.6}}}]}